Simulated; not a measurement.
{"formula": "Ni0.375Mg0.625TiO3", "space_group": "R-3", "property": "random alloy", "of": {"alloy": "Ni1-xMgxTiO3", "x": 0.625}, "method": {"name": "r²SCAN+U (U = 2.4 eV on Ni and 1.4 eV on Ti) on a special quasirandom cell of 80 atoms, at 0 K and without the entropy of mixing; the gap is HSE06's without spin–orbit coupling, from that cell's highest filled level to its lowest empty one", "program": "The DFT code, and icet 4.0 for the arrangement", "known_error": "In our tests on 44 magnetic insulators of 3d metals, HSE06 missed the measured gap, mostly an edge of absorption, by 0.7 eV on average, and was usually too wide."}, "notes": ["The gap is that of one small arrangement, whose outermost levels may lie on a few atoms, so it can differ in a larger cell.", "r²SCAN+U can choose the wrong magnetic order for an end member, or give one to a crystal that really has none.", "The distances are means over each shared site's 6 nearest atoms.", "The formation energy is relative to hcp Mg, Ni's fitted energy, Ti's fitted energy and O₂'s fitted energy.", "Our list of phases has no other structure of this formula, so none was compared."], "values": {"band_gap_eV": 4.51, "mixing_energy_meV_per_atom": -1.1, "interaction_parameter_eV_per_shared_site": -0.024, "formation_energy_eV_per_atom": -2.964, "net_spin_moment_μB_per_atom": 0.0, "mean_sizes_of_spin_moments_in_atomic_spheres_μB": {"Ni": 1.69}, "density_g_per_cm3": 4.33, "volume_Å3_per_atom": 10.21, "volume_above_vegards_law_percent": 0.0, "mean_nearest_neighbour_distances_Å": {"Ni–O": 2.09, "Mg–O": 2.1}}, "structure": {"cell": {"a": 5.052, "c": 13.856}, "sites": [[{"Ni": 0.375, "Mg": 0.625}, "6c", 0, 0, 0.147], ["Ti", "6c", 0, 0, 0.3557], ["O", "18f", 0.0184, 0.7038, 0.2534]], "relaxed_in": "r²SCAN+U", "starting_structure": "one between the relaxed NiTiO3 and MgTiO3, both begun in the structure of NiTiO3, which is a measured one from the Crystallography Open Database"}, "ground_state": {"method": "r²SCAN+U", "program": "dft", "energy_above_hull_meV_per_atom": 1}, "notes_on_the_results": {"notes": ["The cell's spins were started in the antiferromagnetic order that was found for NiTiO3. No other start was tried, so a lower state may exist, and a real alloy's spins may be disordered. The mixing energy is taken from each end member's own lowest state, which for MgTiO3 has no moments.", "The search for the arrangement kept half of the Mg atoms on the sites of each direction of spin, as a random alloy has them on average.", "The structure is the supercell's average, in NiTiO3's symmetry, and the atoms lie up to 0.04 Å from its sites. A learned potential took the relaxation's first steps, and DFT finished it."]}, "run_times": {"this_property": ["r²SCAN+U single point, 10 runs: from 5 s (10 atoms, 98 k-points, spin-polarised) to 11 s (10 atoms, 432 k-points) on 4 vCPUs, summing to 86 s.", "r²SCAN+U single point, 8 runs (spin-polarised): from 6 s (20 atoms, 64 k-points, light settings) to 10 min (80 atoms, 60 k-points) on 16 vCPUs, summing to 11 min.", "r²SCAN+U relaxation, 2 runs (10 atoms, 98 k-points): 9 s (6 steps) and 17 s (spin-polarised, 7 steps) on 4 vCPUs.", "r²SCAN+U relaxation (80 atoms, 3×3×3 k-mesh, spin-polarised, 5 steps): 3.1 min on 16 vCPUs (Intel Xeon).", "r²SCAN+U single point with band energies, 4 runs (spin-polarised): from 12 s (20 atoms, 256 k-points, bands at 46 k-points) to 9.0 min (80 atoms, 60 k-points, bands at 38 k-points) on 16 vCPUs, summing to 20 min.", "r²SCAN+U single point with band energies, 2 runs (20 atoms, 256 k-points, spin-polarised): 3 s (bands at 31 k-points) and 3 s (bands at 30 k-points) on one H100 GPU.", "r²SCAN+U single point with band energies, 3 runs (10 atoms, 432 k-points): from 11 s (bands at 30 k-points) to 14 s (bands at 62 k-points) on 4 vCPUs (AMD EPYC), summing to 39 s.", "The learned potential PET-MAD, first guess at the structure, which DFT may not use (10 atoms): 17 s on 4 vCPUs (AMD EPYC).", "The learned potential PET-OMat, relaxations of the shaken end members, with the choice of their supercell (80 atoms): 30 s on 4 vCPUs (Intel Xeon).", "icet and the learned potential PET-OMat, search for a special quasirandom structure, and its relaxation to start DFT from, 2 runs (80 atoms): 35 to 41 s each on 4 vCPUs.", "HSE06 single point with band energies (80 atoms, 8 k-points, bands at 3 k-points, spin-polarised): 7.2 min on 32 vCPUs (Intel Xeon).", "Together these used 13 vCPU-hours and 6 s of an H100.", "Its runs, timed or not, include those on its pure end members."]}}